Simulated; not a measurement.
{"material": "amorphous Ge₃₃Sb₂₆Te₃₀S₁₁", "nominal_atomic_percent": {"Ge": 33.0, "S": 11.0, "Sb": 26.0, "Te": 30.0}, "how_its_cells_were_made": "A learned potential (a NEP) cooled 6 melts of about 100 atoms (starting temperature 1200 K) at 0.7 K/ps, under 0.3 GPa, and another, PET-MAD, annealed them. VASP, in r²SCAN+rVV10 without spin, then relaxed each glass's atoms and volume at 0 K. The melts were cooled under a load, which was chosen to bring six trial glasses near their measured densities. So fast a quench leaves more disorder than a real glass has, and the composition may really crystallise or unmix.", "cell": "Number 3 of 6. One cell's values scatter about the glass's.", "atoms_in_the_cell": {"Ge": 33, "S": 11, "Sb": 26, "Te": 30}, "structure": {"method": "A learned potential's quench, last relaxed in r²SCAN+rVV10 by our DFT code.", "cubic_cell_side_angstrom": 14.345, "positions_angstrom": {"Ge": [[8.96, 4.97, 7.62], [12.96, 1.1, 11.14], [11.83, 3.93, 14.09], [5.63, 1.3, 4.52], [8.7, 3.79, 3.29], [3.29, 7.0, 9.11], [7.51, 12.61, 6.18], [10.24, 10.34, 10.34], [9.27, 3.66, 13.9], [0.54, 5.19, 10.87], [5.44, 5.85, 13.19], [8.25, 5.37, 5.23], [4.13, 4.69, 8.97], [9.2, 2.74, 8.9], [2.99, 0.58, 12.94], [13.02, 3.45, 5.78], [13.83, 11.3, 3.77], [2.48, 13.04, 0.27], [0.74, 9.16, 6.77], [1.66, 12.19, 5.27], [9.96, 14.21, 11.71], [5.36, 3.6, 12.01], [7.52, 2.43, 12.57], [8.09, 1.2, 10.54], [12.72, 12.29, 0.24], [3.12, 1.09, 8.17], [5.0, 4.96, 3.44], [11.79, 10.9, 6.65], [12.03, 0.88, 4.82], [4.08, 3.11, 7.05], [4.56, 6.2, 1.21], [12.73, 4.44, 9.24], [9.81, 1.0, 7.24]], "S": [[6.42, 3.18, 3.14], [11.6, 0.66, 13.04], [9.49, 1.62, 5.13], [0.13, 3.41, 7.72], [4.97, 8.45, 1.47], [9.02, 13.3, 7.77], [11.99, 0.55, 7.15], [6.12, 4.69, 10.03], [4.75, 13.72, 11.93], [8.44, 10.57, 5.87], [11.16, 2.95, 10.07]], "Sb": [[8.58, 7.66, 8.03], [1.41, 3.14, 1.1], [4.7, 8.94, 7.93], [4.42, 10.22, 12.11], [1.94, 10.62, 13.56], [5.33, 0.71, 9.91], [7.84, 14.13, 3.89], [5.6, 12.57, 8.33], [6.91, 0.44, 14.23], [13.51, 11.54, 12.08], [2.84, 1.68, 3.21], [0.73, 6.98, 8.41], [7.63, 7.52, 13.0], [11.71, 7.1, 11.4], [11.23, 8.44, 8.75], [6.84, 8.16, 10.26], [3.61, 7.43, 11.82], [3.47, 12.2, 2.67], [10.17, 12.56, 1.39], [0.43, 0.89, 8.05], [2.71, 9.47, 1.83], [0.89, 7.26, 12.78], [2.87, 4.04, 4.81], [11.69, 5.29, 3.04], [7.57, 9.48, 3.82], [3.37, 11.0, 9.51]], "Te": [[0.6, 0.5, 5.21], [1.9, 6.01, 1.25], [2.56, 3.38, 10.67], [3.9, 13.64, 6.34], [14.21, 5.44, 4.36], [12.38, 6.42, 0.51], [6.55, 2.37, 6.81], [7.69, 10.85, 10.16], [0.17, 13.99, 1.28], [0.26, 8.94, 10.4], [9.08, 1.41, 1.44], [13.96, 3.27, 12.59], [6.27, 12.03, 2.35], [3.04, 9.33, 5.54], [9.69, 7.51, 4.58], [9.25, 5.57, 11.7], [5.88, 6.51, 5.35], [9.6, 9.8, 1.8], [11.44, 12.43, 4.34], [0.04, 11.63, 7.56], [11.51, 5.43, 7.0], [8.44, 5.53, 1.22], [4.18, 2.5, 0.66], [8.61, 12.49, 13.27], [13.05, 8.99, 5.09], [0.88, 13.68, 11.4], [10.75, 9.43, 12.75], [11.54, 12.65, 10.11], [13.54, 10.06, 1.44], [12.41, 2.64, 1.97]]}}, "density": {"method": "The volume that VASP's r²SCAN+rVV10 gave after the learned potential's quench.", "known_error": "It was about 4% under the measured density in 32 chalcogenide glasses and films.", "g_per_cm3": 5.48}, "thermal_conductivity": {"method": "Calculated by the harmonic theory of Allen and Feldman, in r²SCAN+rVV10 without spin, by our plane-wave PAW DFT code. That relaxed the cell's atoms again at its volume, to 0.003 eV/Å, and found its force constants by perturbation theory, at 300 eV and Γ. They were interpolated to 4×4×4 wavevectors. The long-ranged forces of the Born charges are left out in this cell, where the filled and empty levels at that k-point, which may be a defect's, lie within 0.5 eV, and the levels there are smeared by 0.05 eV. A mode's diffusivity sums its couplings to the others by the heat flux, and we gave that sum's delta function a Gaussian's standard deviation of 0.36 meV, which is four spacings of the lower half of the modes. The modes have Bose–Einstein statistics, and the structure is frozen at every temperature. Anharmonicity, the long free paths of sound waves, any electrons' heat and a film's interfaces are left out.", "known_error": "It usually reads low, and it failed its check on changes. For about 35 chalcogenide glasses and films at room temperature, it gave a median of about 0.75 of the measured value, and 0.6 to 1.15 for eight in ten. Most bulk selenides read about 0.7, as did Ge₂Sb₂Te₅, the best-measured film, while one laboratory's films and two Te-rich glasses mostly read high. It followed the changes among bulk Ge–Ga–Se glasses, but among like tellurides it did worse than assuming none. Other temperatures are unchecked, and many such glasses soften or crystallise below 600 K.", "at_300_k_w_per_m_k": 0.179, "along_x_y_and_z_at_300_k_w_per_m_k": [0.192, 0.167, 0.18], "by_temperature_w_per_m_k": {"100 K": 0.166, "150 K": 0.174, "200 K": 0.177, "250 K": 0.179, "300 K": 0.179, "400 K": 0.18, "500 K": 0.181, "600 K": 0.181}}, "run_times": ["r²SCAN+rVV10 relaxation, perturbation theory and Allen–Feldman sums in our DFT code (100 atoms): 844 s on 16 vCPUs (AMD EPYC)."]}